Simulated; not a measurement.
{"formula": "BaSrTe4", "space_group": "P4/nbm", "property": "spin–orbit splittings at the band edges", "method": {"name": "r²SCAN with spin–orbit coupling", "program": "dft", "known_error": "In our tests on 11 semiconductors with no atom heavier than tellurium, r²SCAN's split-off energies were typically 5% under the measured ones (in Carrier and Wei, arXiv:cond-mat/0403409), while its gaps are usually too narrow, and its spin splittings have had only one test against measurement (Sakano et al., arXiv:1205.3005)."}, "notes": ["The bands, and so the gap, were made self-consistent with spin–orbit coupling, with no atom moved.", "The crystal has an inversion, which with time reversal keeps every level twofold, so no band's spins are split.", "Coordinates of k are in the reciprocal axes of the conventional cell.", "The remaining notes are on the crystal's structure and ground state.", "Without spin–orbit coupling, a narrow gap in r²SCAN+rVV10 of a compound of Sb, Te, Hg or Tl can be too wide as well as too narrow."], "structure": {"origin_choice": 2, "cell": {"a": 7.109, "c": 8.662}, "sites": [["Ba", "2a", 0.25, 0.25, 0], ["Sr", "2b", 0.25, 0.25, 0.5], ["Te", "8m", 0.1113, 0.8887, 0.2623]], "relaxed_in": "r²SCAN+rVV10", "starting_structure": "a calculated one from the Alexandria database"}, "values": {"r²SCAN_gap_without_the_coupling_eV": 0.65, "r²SCAN_gap_with_the_coupling_eV": 0.59, "valence_top_at": "Γ", "conduction_bottom_at": "near k = (0.27, 0.27, 0)", "valence_spin_splitting_meV": 0, "valence_spin_splitting_coefficient_α_eV_Å": 0, "conduction_spin_splitting_meV": 0, "conduction_spin_splitting_coefficient_α_eV_Å": 0}, "ground_state": {"method": "r²SCAN+rVV10", "program": "dft", "energy_above_hull_meV_per_atom": 14, "magnetic_order": "none"}, "notes_on_the_results": {"notes": ["Without the coupling, neither edge is a threefold level that lies clear of the other bands, so no split-off energy is given."]}, "run_times": {"this_property": ["r²SCAN single point, 2 runs (12 atoms): 10 s (36 k-points) and 16 s (96 k-points) on 4 vCPUs (AMD EPYC).", "r²SCAN single point with band energies (12 atoms, 54 k-points, bands at 39 k-points): 12 s on 16 vCPUs (AMD EPYC).", "r²SCAN single point with band energies (12 atoms, 54 k-points, bands at 10 k-points): 14 s on 4 vCPUs (AMD EPYC).", "r²SCAN+SOC single point with band energies (12 atoms, 36 k-points, with a search for the band edges over many further k-points): 22 s on 16 vCPUs (AMD EPYC).", "Together these used 12 vCPU-minutes."]}}